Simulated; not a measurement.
{"formula": "Tb2OSeF2", "space_group": "P6_3/m", "property": "electronic permittivity and Born charges", "method": {"name": "HSE06 perturbation theory, with the ions held, on the structure from r²SCAN", "program": "our DFT code", "known_error": "In our tests of HSE06 on 19 crystals without moments, the electronic permittivity was typically 2% from the measured one, and at worst 35% too low, but no tested crystal had 4f in the core."}, "notes": ["The indices and the reflectance, at normal incidence, hold well below the gap and above the vibrations, and the polarisability is by Clausius and Mossotti's relation. A single permittivity is a mean over directions, and the single index and the reflectance follow from the mean electronic permittivity. The principal indices are listed lowest first, and the birefringence is their spread.", "Tensors have x along a and y in the plane of a and b, and a Born tensor is that of the atom at its site's listed position, with a row for each direction of the field. An element's sites are numbered in the structure's order.", "The structure's stability wasn't tested in HSE06.", "The remaining notes are on the crystal's structure and ground state.", "Tb is calculated as trivalent, with its 4f electrons held in the core, so their moment and levels are left out. Its PAW file is pslibrary's, regenerated with an added f projector that was set by agreement with VASP.", "Tb's filled 4f level can really lie above the anions' bands, and narrow the gap greatly.", "The gap in r²SCAN is usually too narrow, unless a real 4f level lies inside it."], "caution": "Some of these results are doubtful; see the notes after them.", "structure": {"cell": {"a": 13.37, "c": 3.74}, "sites": [["Tb", "6h", 0.0553, 0.2887, 0.25], ["Tb", "6h", 0.1171, 0.603, 0.25], ["O", "6h", 0.4267, 0.0144, 0.25], ["Se", "6h", 0.487, 0.2811, 0.25], ["F", "6h", 0.0664, 0.7521, 0.25], ["F", "6h", 0.2076, 0.1062, 0.25]], "relaxed_in": "r²SCAN", "starting_structure": "a calculated one from the Materials Project"}, "values": {"electronic_permittivity": 4.28, "refractive_index": 2.07, "principal_refractive_indices": [2.011, 2.011, 2.179], "birefringence": 0.168, "reflectance_below_the_gap": 0.121, "electronic_polarisability_Å3_per_formula_unit": 12.0, "electronic_permittivity_tensor": [[4.04, 0, 0], [0, 4.04, 0], [0, 0, 4.75]], "born_charges_e": [{"site": "Tb1", "mean": 3.97, "tensor": [[4.52, 0.46, 0], [0.47, 3.52, 0], [0, 0, 3.87]]}, {"site": "Tb2", "mean": 3.78, "tensor": [[3.53, 0.56, 0], [0.68, 3.38, 0], [0, 0, 4.42]]}, {"site": "O", "mean": -2.68, "tensor": [[-1.95, -0.14, 0], [-0.35, -3.36, 0], [0, 0, -2.74]]}, {"site": "Se", "mean": -2.03, "tensor": [[-1.65, 0.28, 0], [0.31, -1.73, 0], [0, 0, -2.7]]}, {"site": "F1", "mean": -1.58, "tensor": [[-1.74, -0.52, 0], [-0.54, -1.44, 0], [0, 0, -1.55]]}, {"site": "F2", "mean": -1.46, "tensor": [[-1.11, 0.26, 0], [0.34, -1.97, 0], [0, 0, -1.29]]}]}, "ground_state": {"method": "r²SCAN", "program": "our DFT code", "energy_above_hull_meV_per_atom": 0, "magnetic_order_without_4f_moments": "none"}, "notes_on_the_results": {"notes": ["The field's k-mesh was a little too coarse. So HSE06's response is corrected by two thirds of the change that r²SCAN shows from that mesh to a converged one, since HSE06's electronic permittivity changed by about that share in our tests. Uncorrected, the mean electronic permittivity is 4.25."]}, "run_times": {"this_property": ["Our DFT code, HSE06 single point (36 atoms, 16 k-points): 6.0 min on 16 vCPUs (Intel Xeon).", "Our DFT code, HSE06 DFPT permittivity and Born charges with their ground state (36 atoms, 16 k-points): 37 min on 32 vCPUs (AMD EPYC).", "Our DFT code, r²SCAN DFPT permittivity and Born charges with their ground state, 2 runs (36 atoms): 9.0 min (16 k-points) and 11 min (24 k-points, 160-point k-mesh for the field's response in a reduced basis) on 16 vCPUs.", "Together these used 26 vCPU-hours."]}}